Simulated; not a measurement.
{"formula": "AgCd2GaSe4", "space_group": "Pm", "property": "band gap", "method": {"name": "HSE06, without phonons or spin–orbit coupling", "program": "dft", "known_error": "In our tests HSE06 closed several narrow gaps, of up to 0.3 eV, and an optical one of 0.75 eV. A zero can also be false where the real crystal has a lower symmetry."}, "notes": ["The calculation keeps the crystal's symmetry, so it could miss a gap that needs orbitals or charges to order, or atoms to pair.", "The remaining notes are on the crystal's structure and ground state.", "r²SCAN+rVV10 puts Cu's and Ag's filled d levels too high, so such a compound's gap is typically 0.6 to 1.1 eV too narrow, and can close."], "caution": "The crystal's structure or ground state is in some doubt; see the notes after the results.", "structure": {"cell": {"a": 6.955, "b": 4.15, "c": 7.418, "beta": 90.74}, "sites": [["Ag", "1a", 0, 0, 0], ["Cd", "1b", 0.0236, 0.5, 0.4978], ["Cd", "1b", 0.4805, 0.5, 0.8529], ["Ga", "1a", 0.4998, 0, 0.3322], ["Se", "1a", 0.1573, 0, 0.3217], ["Se", "1a", 0.6291, 0, 0.0341], ["Se", "1b", 0.1146, 0.5, 0.8296], ["Se", "1b", 0.6249, 0.5, 0.4947]], "relaxed_in": "r²SCAN+rVV10", "starting_structure": "a calculated one from the Materials Project"}, "values": {"band_gap_eV": 0.0}, "measured": ["Measured on Cd2GaAgSe4 (Pmn21): band gap 1.7 eV (293 K, optical absorption edge).", "Measured on AgCd2GaSe4 (phase not stated): band gap 1.7 eV (293 K, approximate value)."], "ground_state": {"method": "r²SCAN+rVV10", "program": "dft", "energy_above_hull_meV_per_atom": 80, "band_gap_eV": 0.0, "magnetic_order": "none"}, "notes_on_the_results": {"notes": ["The bands touch, cross or nearly do, so any gap is under 0.05 eV.", "The band edges aren't followed once the gap has closed, so how far the bands overlap or have crossed is unknown.", "The remaining notes are on the crystal's structure and ground state.", "Another structure of this formula, one from Alexandria in space group I-42m, lies 78 meV per atom below the crystal."]}, "run_times": {"this_property": ["HSE06 single point with band energies (8 atoms, 72 k-points, bands at 6 k-points): 3.4 min on 16 vCPUs (AMD EPYC).", "HSE06 single point (8 atoms, 72 k-points): 1.8 min on 16 vCPUs (AMD EPYC).", "Together these used 83 vCPU-minutes."]}}